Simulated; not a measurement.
{"formula": "Pd3P2S8", "space_group": "P-3m1", "property": "barrier to an ion's migration", "of": {"ion": "Pd", "charge": 2, "mechanism": "interstitial", "path": "the easiest"}, "method": {"name": "r²SCAN+rVV10 in a supercell, on paths from nudged elastic bands in the learned potential PET-MAD", "program": "The DFT code, with UPET 0.3.1 and ASE 3.30 for the paths", "known_error": "For insulators' own interstitials we have compared only four barriers with measurements, and plain r²SCAN was 0.2 to 0.4 eV too low for F in three fluorites, and 0.06 for Ag in AgBr."}, "notes": ["For such a defect a potential can be much farther from DFT than for a simple ion in a salt.", "The remaining notes are on the crystal's structure and ground state.", "The gap in r²SCAN+rVV10 is typically 20 to 30% too narrow, by our tests."], "values": {"barrier_eV": null}, "structure": {"cell": {"a": 6.882, "c": 7.242}, "sites": [["Pd", "3e", 0.5, 0, 0], ["P", "2d", "1/3", "2/3", 0.3333], ["S", "2d", "1/3", "2/3", 0.5972], ["S", "6i", 0.1794, 0.8206, 0.1872]], "relaxed_in": "r²SCAN+rVV10", "starting_structure": "a measured one from the Crystallography Open Database"}, "ground_state": {"method": "r²SCAN+rVV10", "program": "dft", "energy_above_hull_meV_per_atom": 0, "magnetic_order": "none"}, "notes_on_the_results": {"notes": ["No barrier is given, since with the charge of Pd as a simple ion, the supercell of one of the interstitial's forms has no gap left, so either that isn't its charge, a level of the interstitial's own is partly filled, or the supercell is too small.", "The search ran in the learned potential PET-MAD, in a supercell of 78 atoms that repeats every 11.9 Å, with the crystal's lattice held. The interstitial is made by adding Pd²⁺, against a uniform background charge.", "As the potential relaxes it in this supercell, without DFT, the interstitial can rest in several forms. Form A is at (0.00, 0.42, 0.50), with 4 S at 2.36 to 2.76 Å and 2 P at 2.57 Å. Form B, which is 0.05 eV higher, is at (0.00, 0.00, 0.28), with 3 S at 2.30 Å. Form C, which is 0.21 eV higher, is at (0.35, 0.17, 0.30), with 3 S at 2.34 Å, 3 P at 3.43 to 3.55 Å and 2 Pd at 2.94 Å. Form D, which is 0.71 eV higher, is at (0.62, 0.23, 0.24), with 1 S at 2.20 Å and 3 Pd at 2.54 to 2.87 Å (1 atom of S has moved 1.0 Å). In r²SCAN+rVV10, form A is the lowest, and form B is 0.29 eV higher.", "Energies are counted from the interstitial's lowest form, and the potential's values, in the same supercell, are in brackets. Those values, all of the potential's other figures below and the lengths of the hops come from structures that the potential relaxed and DFT didn't. The interstitial's hop calculated in r²SCAN+rVV10 is one from form A to form C, of 2.06 Å, with its saddle at 0.16 eV (0.47).", "The potential's own energies, on structures that it relaxed and DFT didn't, give 0.47 eV in this supercell. Taken as they stand, DFT's give a path in the ab plane at 0.16 eV. That figure fails a check, so it may be far off, and doesn't count as a value. The path also needs 1 other kind of hop, with a lower saddle, which only the potential calculated.", "In the supercell the potential has 0.47 eV for the saddle that limits its own easiest path, and on the same structures, with no atom moved, a second potential, PET-OMat, has 0.49 eV."]}, "run_times": {"this_property": ["The learned potential PET-MAD, relaxations and nudged elastic bands for an interstitial's hops, then single points of the smaller cell in PET-OMat (79 atoms, at least 20 paths, minima and saddles relaxed again with 235 atoms): 29 min on 16 vCPUs (AMD EPYC).", "The learned potential PET-MAD, finite-difference Hessian to precondition DFT's steps, 3 runs (79 atoms): 70 to 75 s each on 4 vCPUs (AMD EPYC), summing to 3.6 min.", "r²SCAN+rVV10 single point, 16 runs (79 atoms, 1 k-point, spin-polarised, charged cell): 17 s to 1.8 min each on 16 vCPUs, summing to 11 min.", "Together these used 11 vCPU-hours."]}}